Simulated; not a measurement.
{"formula": "C10H4Br2N4S4", "space_group": "P2_1/c", "property": "relaxed structure and formation energy", "method": {"name": "r²SCAN+rVV10", "program": "dft", "known_error": "On molecular and organic crystals with hydrogen in our tests, none with a Hubbard U, it put 14 formation energies 0.1 eV per atom below their measured enthalpies, and made volumes 5% too small, on average. Its competing phases and elements may have used any of our builds. Put on one zero, their energies agreed within 0.13 meV per atom in nine of ten, but about one magnetic run in fifty ended in another state."}, "notes": ["The hull is built from a list of measured and predicted phases of these elements, in the same method. Most of those were relaxed by a learned potential and then loosely by DFT, which in a few left the potential's cell as it was.", "The cohesive energy is relative to free atoms, and not to free molecules.", "An organic compound can lie far above the hull and still keep, since its bonds change only over high barriers.", "The groups are judged by their atoms' distances, and leave out bonds to metals.", "A label such as C1 counts that element's sites, in the structure's order.", "The formation energy is relative to graphite, H₂ molecules, N₂ molecules, orthorhombic S₈ and solid Br₂.", "Our list of phases has no other structure of this formula, so none was compared."], "caution": "Some of these results are doubtful; see the notes after them.", "values": {"formation_energy_eV_per_atom": 0.221, "energy_above_hull_meV_per_atom": 381, "cohesive_energy_eV_per_atom": 4.82, "band_gap_eV": 1.4, "gap_is_direct": true, "least_direct_gap_eV": 1.4, "density_g_per_cm3": 2.19, "volume_Å3_per_atom": 14.78, "magnetic_order": "none", "covalent_groups_of_non_metals_per_formula_unit": {"C10H4Br2N4S4": 1}, "dimensions_of_bonding": 0, "is_polar": false, "nearest_neighbours_Å": {"C–H": 1.08, "C–N": 1.32, "C–C": 1.37, "N–S": 1.56, "C–S": 1.72, "C–Br": 1.87}, "neighbours": {"C1": "2 N at 1.32 and 1.33 Å (130° apart) and 1 C at 1.46 Å", "C2": "2 C at 1.37 and 1.46 Å (129° apart) and 1 S at 1.73 Å", "C3 and C5": "1 H at 1.08 Å and 2 C at 1.37 to 1.41 Å (C–C–C 111 to 113°)", "C4": "1 C at 1.37 Å, 1 S at 1.72 Å and 1 Br at 1.87 Å", "H1 and H2": "1 C at 1.08 Å", "N1 and N2": "1 C at 1.32 to 1.33 Å and 1 S at 1.56 Å (C–N–S 142 to 143°)", "S1": "2 N at 1.56 Å (126° apart)", "S2": "2 C at 1.72 and 1.73 Å (91° apart)", "Br": "1 C at 1.87 Å"}, "lowest_mixture_of_other_formulas": [{"formula": "C", "share_of_atoms": 0.417}, {"formula": "NH4Br", "space_group": "P-43m", "share_of_atoms": 0.25, "formation_energy_eV_per_atom": -0.6, "structure_is_from": "the Materials Project"}, {"formula": "N2", "space_group": "P4_2/mnm", "share_of_atoms": 0.125, "formation_energy_eV_per_atom": -0.047, "structure_is_from": "the Materials Project"}, {"formula": "S", "share_of_atoms": 0.125}, {"formula": "S2Br2", "space_group": "Aea2", "share_of_atoms": 0.083, "formation_energy_eV_per_atom": -0.05, "structure_is_from": "the Materials Project"}], "energy_above_that_mixture_meV_per_atom": 381}, "measured": ["Measured at an unlisted temperature: a = 11.234 Å, b = 6.050 Å, c = 11.380 Å and β = 106.94° (Afjeh et al., RSC Advances, 2013; COD 7239254). The relaxed volume is 4.1% smaller. In the measured cell, the relaxed fractional coordinates put every atom but H within 0.12 Å of its measured place, and every H within 0.28 Å. A measured place of H is often rough, above all where it was found with X-rays, which hardly see H and put it too near the atom that it is bonded to. One C atom's nearest C in the measured crystal lies at 1.34 Å, and in the relaxed one those two lie 1.37 Å apart. Either the calculation or the measurement may be at fault, since published coordinates are often much less sure than the cell.", "Measured: volume 15.41 Å³/atom (296 K, diffraction)."], "structure": {"cell": {"a": 11.271, "b": 6.08, "c": 10.937, "beta": 108.85}, "sites": [["C", "4e", 0.1168, 0.2408, 0.0097], ["C", "4e", 0.2046, 0.0795, 0.5164], ["C", "4e", 0.2771, 0.0412, 0.4388], ["C", "4e", 0.3393, 0.7449, 0.0826], ["C", "4e", 0.3552, 0.6453, 0.9768], ["H", "4e", 0.2744, 0.147, 0.3584], ["H", "4e", 0.4206, 0.7024, 0.9302], ["N", "4e", 0.0645, 0.2409, 0.1023], ["N", "4e", 0.1027, 0.1017, 0.9129], ["S", "4e", 0.0308, 0.6094, 0.3489], ["S", "4e", 0.2309, 0.615, 0.1375], ["Br", "4e", 0.4252, 0.508, 0.6695]], "relaxed_in": "r²SCAN+rVV10", "before_relaxation": {"source": "a measured one from the Crystallography Open Database", "space_group": "P2_1/c", "cell": {"a": 11.234, "b": 6.05, "c": 11.38, "beta": 106.94}, "sites": [["C", "4e", 0.1156, 0.2427, 0.0102], ["C", "4e", 0.2033, 0.0748, 0.5177], ["C", "4e", 0.2742, 0.0291, 0.4424], ["C", "4e", 0.3381, 0.7467, 0.0838], ["C", "4e", 0.3517, 0.6571, 0.9812], ["H", "4e", 0.272, 0.1114, 0.3728], ["H", "4e", 0.406, 0.711, 0.94], ["N", "4e", 0.0662, 0.232, 0.103], ["N", "4e", 0.0985, 0.1151, 0.9126], ["S", "4e", 0.0261, 0.5923, 0.349], ["S", "4e", 0.2312, 0.6102, 0.1382], ["Br", "4e", 0.423, 0.5098, 0.6705]]}}, "notes_on_the_results": {"notes": ["DFT reaches this structure both by itself and after a learned potential has taken the relaxation's first steps. No distortion of lower symmetry was looked for, except any that an order of spins or orbitals brings, so the crystal may be unstable against one.", "The strongest bonds, judged by their lengths, form separate C₁₀H₄N₄S₄Br₂ groups, and the shortest contact between those is H–Br at 2.98 Å. Between atoms other than H it is N–S at 3.28 Å.", "No moments survive from a start with parallel spins.", "The band gap is direct, at the zone-boundary point k = (0.5, 0, 0). The conduction bands are as low at Γ, to within 0.01 eV. Here k is in the reciprocal axes of the conventional cell.", "In our tests on crystals of molecules, so narrow a gap in r²SCAN+rVV10 was typically 25 to 40% narrower than HSE06's, which may itself be too narrow."]}, "run_times": {"relaxation_and_ground_state": ["The learned potential PET-MAD, first guess at the structure, which DFT may not use (48 atoms): 19 s on 4 vCPUs (Intel Xeon).", "r²SCAN+rVV10 single point, 2 runs (48 atoms, 12 k-points, spin-polarised): 8 to 36 s each on 16 vCPUs.", "r²SCAN+rVV10 relaxation, 4 runs (48 atoms): from 12 s (12 k-points, 6 steps) to 31 s (12 k-points, 15 steps) on 16 vCPUs, summing to 1.7 min.", "r²SCAN+rVV10 single point with band energies, 2 runs (48 atoms, 18 k-points): 13 s (bands at 11 k-points) and 38 s (bands at 47 k-points) on 16 vCPUs.", "Together these used 54 vCPU-minutes."]}}